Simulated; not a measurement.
{"title": "A matched pair for the selective deposition of HfO₂: Hf(NMe₂)₄, with SiMe₃(NMe₂) as the inhibitor, on W(110) and on SnO₂", "precursor": "Hf(NMe₂)₄ [tetrakis(dimethylamido)hafnium]", "inhibitor": "SiMe₃(NMe₂) [(dimethylamino)trimethylsilane]", "co-reactant": "H₂O [water]", "series": ["Selective deposition: Hf(NMe₂)₄ [tetrakis(dimethylamido)hafnium], after SiMe₃(NMe₂) [(dimethylamino)trimethylsilane], on two surfaces. The first is bare W(110), and the second is each member in turn"], "method": "Plane-wave PAW DFT, on periodic slabs. Learned potentials quenched any glass and proposed the poses and paths, and r²SCAN+rVV10 refined the lowest, so it gives the structures, bond lengths and charges. The other functionals' energies are single points on those structures, with hybrids only where the slab has a gap. A lower pose or path may exist, and only a few sorts of first reaction were searched. On a layer those were up to three sorts at what is left of the surface, and one attack on the inhibitor.", "known_errors": "Such calculations failed our test of whether they predict a measured selectivity. A kinetic rule, which we fixed beforehand, turned their energies into a call of growth on one surface, on the other, or with no selectivity. It was right for 22 of 50 published cases (44%), where always saying “no selectivity” is right for 25. Of the 25 selective cases it got 6 and had 3 backwards, and it called 9 of the other 25 selective. Where all the functionals agreed it was right for 19 of 38. On 24 further cases it got 11, as does that same guess. This tests the slabs, the energies and that rule together, and says nothing of any one energy's accuracy. The simpler comparisons of rates that are given here weren't tested themselves, and neither they nor the methods' agreement should be read as a forecast of whether or where a film grows. Each surface is one small, ideal patch, which is taken to stay as it is. A rate is that of the most reactive site that was found, however scarce, so a face with few such sites can seem as reactive as one with many. Steps, grain boundaries, dirt, later reactions, the precursor's decomposition in the gas and the growth of nuclei are left out, so a ratio of first steps' rates isn't a film's selectivity. This method's transition states missed our check against measurements: r²SCAN+rVV10 put 18 of 19, mostly of small molecules on silicon and metals, lower against the gas than experiments do, and was off by 0.38 eV on average (76% of their mean size, or 3.7 decades in a rate at 250 °C), and rev-vdW-DF2 by 0.30 eV (59%). A second check judged r²SCAN+rVV10's mean errors by pass marks that we fixed beforehand. Its measurements are mostly of small molecules, and its desorptions mostly of weakly bound ones, near 200 K. The 55 free-energy barriers to desorption from metals were 22% off, mostly too high, which passes, but is no better than guessing one value for all (rev-vdW-DF2 was 30% off, mostly too low, and misses). Without Au and Ag r²SCAN+rVV10's error is 32%, which would miss. The 31 on bare oxides and graphite were 18% off, which passes (rev-vdW-DF2 was 29% off, and misses). The 20 prefactors of desorption were 1.5 decades off, mostly too high, which only just passes, but is no better than guessing one value for all. The 16 free-energy barriers to a first reaction on metals were 26% off, mostly too low, which misses (rev-vdW-DF2 was 26% off, mostly too low, and misses). The 14 free-energy barriers to a layer's decomposition on metals were 51% off, mostly too high, which misses, and is no better than guessing one value for all (rev-vdW-DF2 was 50% off, and misses). The worst was four times too high, in a perfect layer that left its fragments no free site, and 3 more layers gave no value. The 10 chances that a precursor reacts at a collision were 4.2 decades off, too high in 8, which misses, and is no better than guessing one value for all (rev-vdW-DF2 was 4.0 decades off, too high in 8, and misses). About half of those references are our estimates from the dose that saturates a face, whereas the calculation is for its best site. The 12 chances that H₂ or CH₄ reacts at a collision with a metal were 1.6 decades off, too high in 12, which passes (rev-vdW-DF2 was 1.0 decades off, too high in 10, and passes). The 43 full layers' densities were 27% off, which misses. On metals the outcome was right for 42 of 43 molecules that react on heating, and 18 of 27 that leave whole, which misses. Another 5 of its slowest cases hadn't ended. No rate was checked for a precursor of Mo, Ru or Hf, on a native oxide, or for any precursor on a layer.", "definitions": "Energies are electronic ones, in eV, with no zero-point term. A binding energy, a top and a reaction energy count from the surface and the molecule apart, and are negative where they lie lower. A reaction's top is its highest saddle, or what stands in for one, and its products may lie higher still. Its barrier is that top above the whole molecule's bound state, as it's given. No barrier was searched between that state and the gas or a path's start, so the desorption barrier is taken as the binding's size. A reaction's values are those of the site where its path was followed, and its product may lie lower at another. A table of the fastest reaction's rates takes each method's own fastest at each temperature. But on a layer each reaction's way in from the gas was followed too, and gives the top where it's the harder step. A layer's loss counts from the intact layer, with any co-reactant apart. It's that of one of the better-held molecules, so a weaker one may go sooner, and the last ones later. A method that has no value for it is given r²SCAN+rVV10's in the fates. Those and the uptakes are a freshly dosed layer's, before any co-reactant. A star marks what is bound to the surface, and ·H a molecule or ligand that has taken up a hydrogen.", "rates": {"about": "Rates are by transition-state theory, from each named method's energies on r²SCAN+rVV10's structures, with a value for each temperature. The spread is the range of the methods' logarithms. rev-vdW-DF2 and optB88-vdW are close kin, so their agreement shows little. Gases are ideal, with their translation, rigid rotation, symmetry number and spin. Calculated vibrations are r²SCAN+rVV10's harmonic ones, of the whole molecule and of the surface's light atoms that it engages. A small imaginary one counts as real, and any under 50 cm⁻¹ is raised to that. Estimated vibrations come from a rule of ours, which turns a gas's rigid motions into soft vibrations and is fitted to calculated ones, so their prefactors are only typical ones. On 919 calculated states, most of them outside that fit, it misses the free energy's thermal part by 12% on average (about 13-fold in a rate at 280 °C), and by far more with bulky ligands, so it's shifted to match a like calculated state where there is one. For a bulky precursor that is bonded or reacting on an insulator's layer, that shift instead comes from fits of ours to how tightly its structure is held, made on about 4,000 calculated states. With each face left out in turn, they miss those states' thermal part by 5% on average (about threefold in a rate at 250 °C). They're less sure in the most crowded states, and at a top that is no saddle. On a conductor's layer the same fits are used, and are less sure, since they were made on insulators. They're corrected there by half of their mean miss on the clean face, for that precursor or else for others. Every site is taken to cover 0.2 nm², to match the calculated one, to ignore its neighbours and to trap each molecule that strikes it while it's empty. Desorption follows from that by detailed balance. “At once” marks a constant over kT/h, about 10¹³ s⁻¹, where this theory fails and no spread is given. A reaction's rate is how fast an unreacted site is converted for good, if that were its only reaction. A product can fall back until its by-product leaves, or until a further step uses it up, which is assumed to take a second. Only the time that a site spends unreacted is counted, so a rate can exceed that step's. A reaction with no barrier, whose product lies below the bound molecule, is taken straight from the gas, with no wait as that molecule, so its rate is an upper limit. A layer's group that leaves as a molecule counts as lost only once it's in the gas. An H atom that splits off an arriving molecule on a metal is assumed not to return. The rate includes the wait for a molecule, so it can't exceed the collisions, and methods that all reach that limit may still differ on the barrier. Tunnelling, other conformers and a weakly bound molecule's free gliding are left out, so the spread isn't the whole error. These are single steps on an ideal face, and not rates of growth.", "celsius": [150, 250, 350], "pressures_Pa": {"precursor": 10, "inhibitor": 100, "co-reactant": 100}}, "surfaces": {"W(110)": {"is": "bare W(110)", "work_function_eV": {"r²SCAN+rVV10": 4.99}}, "SnO₂": {"is": "hydroxylated rutile SnO₂(110), with 4.7 terminal OH and 4.7 bridging OH per nm²", "note": "Binding on this face changes with the number of layers. On the bare slab, split water is bound about 0.1 eV (6%) more weakly than with five or six.", "slab's_band_edges_from_the_vacuum_eV": {"r²SCAN+rVV10": {"highest_filled": -7.49, "lowest_empty": -5.2}, "HSE06-D3(BJ)": {"highest_filled": -8.39, "lowest_empty": -5.0}}}}, "precursor_on_the_clean_surfaces": {"W(110)": {"cell": "1.13 nm², 64 atoms before the gas, 3×3 k-points and 510 eV", "whole_molecule": {"held_by": "3 bonds between its Hf and the face's W and 3 bonds between its N and the face's W", "shortest_distances_Å": {"its Hf to the face's W": 2.97, "its N to the face's W": 2.3}, "its_most_stretched_bond": "Hf–N, by 7%", "bader_charge_of_the_bound_molecule_e": -0.37, "binding_energy_eV": {"r²SCAN+rVV10": -4.02, "rev-vdW-DF2": -3.41, "optB88-vdW": -3.36, "spread": "0.66 eV (16%)"}, "vibrations": "calculated", "desorption": {"log10_prefactor_per_second_at_250_C": 23.8, "log10_rate_constant_per_second": {"r²SCAN+rVV10": [-23.7, -14.6, -8.5], "rev-vdW-DF2": [-16.6, -8.8, -3.6], "optB88-vdW": [-15.9, -8.3, -3.2], "spread": [7.8, 6.3, 5.3]}}}, "fastest_reaction_by_r²SCAN+rVV10_at_250_C": {"equation": "Hf(NMe₂)₄ → C₈H₂₃HfN₄* + H*, by C–H scission", "sort": "scission of one of its C–H bonds", "lengths_at_its_top_Å": {"C–H, parting": 1.48}, "bader_charge_of_the_gas's_atoms_at_its_end_e": -1.24, "vibrations": "calculated", "log10_prefactor_per_second_at_250_C": 13.2}, "other_reactions": [{"equation": "Hf(NMe₂)₄ → Hf(NMe₂)₃* + NMe₂*", "doubts": ["Some of these results are doubtful; see the notes after them."], "notes_on_the_results": {"doubts": ["At 250 °C its product mostly falls back.", "One of its bonds parts where no saddle was located, so its saddle is that of another stage."]}}]}}, "inhibitor_on_the_clean_surfaces": {"W(110)": {"cell": "1.13 nm², 64 atoms before the gas, 3×3 k-points and 510 eV", "whole_molecule": {"held_by": "1 bond between its N and the face's W", "shortest_distances_Å": {"its N to the face's W": 2.41}, "its_most_stretched_bond": "Si–N, by 6%", "bader_charge_of_the_bound_molecule_e": -0.08, "binding_energy_eV": {"r²SCAN+rVV10": -1.38, "rev-vdW-DF2": -1.11, "optB88-vdW": -1.14, "spread": "0.27 eV (20%)"}, "vibrations": "calculated", "desorption": {"log10_prefactor_per_second_at_250_C": 19.1, "log10_rate_constant_per_second": {"r²SCAN+rVV10": [3.1, 6.2, 8.3], "rev-vdW-DF2": [6.4, 8.8, 10.5], "optB88-vdW": [6.1, 8.6, 10.2], "spread": [3.3, 2.6, 2.2]}}}, "fastest_reaction_by_r²SCAN+rVV10_at_250_C": {"equation": "SiMe₃(NMe₂) → C₅H₁₄NSi* + H*, by C–H scission", "doubts": ["Some of these results are doubtful; see the notes after them."], "sort": "scission of one of its C–H bonds", "lengths_at_its_top_Å": {"C–H, parting": 1.39}, "bader_charge_of_the_gas's_atoms_at_its_end_e": -1.13, "vibrations": "calculated", "log10_prefactor_per_second_at_250_C": 12.1, "notes_on_the_results": {"doubts": ["Its reaction energy is that of a lower form of the product, to which no way was calculated."]}}, "other_reactions": [{"equation": "SiMe₃(NMe₂) → SiMe₃* + NMe₂*", "doubts": ["Some of these results are doubtful; see the notes after them."], "notes_on_the_results": {"doubts": ["No path was found.", "On its path the molecule comes near its periodic image, so the values include that contact."]}}]}, "SnO₂": {"cell": "1.29 nm², 180 atoms before the gas, 1×1 k-points and 540 eV", "whole_molecule": {"held_by": "1 hydrogen bond between its N and the face's H", "shortest_distances_Å": {"its N to the face's H": 1.76}, "bader_charge_of_the_bound_molecule_e": 0.07, "binding_energy_eV": {"r²SCAN+rVV10": -0.79, "rev-vdW-DF2": -0.72, "optB88-vdW": -0.92, "HSE06-D3(BJ)": -0.82, "spread": "0.20 eV (25%)"}, "vibrations": "calculated", "desorption": {"log10_prefactor_per_second_at_250_C": 17.7, "log10_rate_constant_per_second": {"r²SCAN+rVV10": [9.5, 11.1, 12.2], "rev-vdW-DF2": [10.4, 11.8, 12.7], "optB88-vdW": [8.0, 9.8, 11.1], "HSE06-D3(BJ)": [9.1, 10.8, 11.9], "spread": [2.0, 1.6]}}}, "fastest_reaction_by_r²SCAN+rVV10_at_250_C": {"equation": "O–H* + SiMe₃(NMe₂) → O–SiMe₃* + HNMe₂", "doubts": ["Some of these results are doubtful; see the notes after them."], "sort": "exchange of its NMe₂ with the face's O–H", "lengths_at_its_top_Å": {"O–H, parting": 1.86, "H–N, forming": 1.02, "Si–O, forming": 1.82}, "reaction_energy_with_the_by_product_in_the_gas_eV": {"r²SCAN+rVV10": -0.8, "rev-vdW-DF2": -0.69, "optB88-vdW": -0.83, "HSE06-D3(BJ)": -0.89, "spread": "0.20 eV (25%)"}, "desorption_barrier_of_the_by_product_eV": {"r²SCAN+rVV10": 0.41, "rev-vdW-DF2": 0.38, "optB88-vdW": 0.52, "HSE06-D3(BJ)": 0.4, "spread": "0.14 eV (34%)"}, "vibrations": "calculated", "log10_prefactor_per_second_at_250_C": 11.3, "notes_on_the_results": {"doubts": ["Another proposed path, which might be lower, came to nothing in DFT."]}}, "other_reactions": [{"equation": "SiMe₃(NMe₂) → SiC₅H₁₅N(H)*, with what it took from the face in brackets", "r²SCAN+rVV10": {"reaction_energy_eV": -1.0}, "notes_on_the_results": {"doubts": ["No barrier was found.", "At 250 °C its product mostly falls back."]}}]}}, "inhibitor_layers": {"W(110)": {"form": "a layer of SiC₅H₁₄N from SiMe₃(NMe₂), held by C–W and N–W bonds (SiMe₃(NMe₂) → SiC₅H₁₄N* + ½ H₂)", "molecules_in_the_cell": 3, "molecules_per_nm2": 2.0, "height_Å": 5.4, "bonds_to_the_face": {"Si–W": {"for_each_molecule": 0.3, "mean_Å": 3.18}, "C–W": {"for_each_molecule": 2.3, "mean_Å": 2.36}, "N–W": {"for_each_molecule": 1.0, "mean_Å": 2.4}}, "share_of_the_face_hidden_from_above": 0.84, "widest_opening_from_above_Å": 1.4, "widest_opening_with_one_missing_Å": 7.0, "energy_of_adding_the_first_eV": {"r²SCAN+rVV10": -1.63, "rev-vdW-DF2": -1.39, "optB88-vdW": -1.34, "spread": "0.29 eV (18%)"}, "loss_by_heat": {"equation": "C₅H₁₄NSi* → CH₂* + C₄H₁₂NSi*", "doubts": ["Only the scission of one of each molecule's Si–C bonds was searched. Its other bonds may part far sooner.", "Some of these results are doubtful; see the notes after them."], "vibrations": "calculated and estimated", "log10_rate_of_crossing_its_top_per_molecule_per_second": {"r²SCAN+rVV10": [10.7, 11.0, 11.3], "rev-vdW-DF2": [10.5, 10.9, 11.1], "optB88-vdW": [9.7, 10.2, 10.6], "spread": [1.0, 0.8, 0.7]}, "notes_on_the_results": {"doubts": ["By r²SCAN+rVV10 at 250 °C its product mostly falls back, so its rate of crossing is an upper limit on its decomposing by this path.", "In C₅H₁₄NSi* → CH₂* + C₄H₁₂NSi* nothing was followed to the gas. Its products lie where the path ended, which may be far above their lowest places. So the molecule may decompose nearly as fast as it crosses that top."]}}, "loss_by_H₂O": {"equation": "C₅H₁₄NSi* + H₂O → SiMe₃(NMe₂) + OH*", "doubts": ["Some of these results are doubtful; see the notes after them."], "reaction_energy_with_the_by_product_in_the_gas_eV": {"r²SCAN+rVV10": 0.43, "rev-vdW-DF2": 0.32, "optB88-vdW": 0.3, "spread": "0.13 eV (30%)"}, "the_same_with_the_product_settled_to_a_lower_form_which_the_rates_do_not_use_eV": {"r²SCAN+rVV10": 0.1, "rev-vdW-DF2": 0.02, "optB88-vdW": 0.02, "spread": "0.08 eV (80%)"}, "vibrations": "calculated", "log10_rate_per_molecule_per_second": {"r²SCAN+rVV10": [-1.4, -0.8, -0.4], "rev-vdW-DF2": [-1.6, -1.0, -0.5], "optB88-vdW": [-0.6, -0.1, 0.2], "spread": [1.0, 0.9, 0.7]}, "notes_on_the_results": {"doubts": ["The layer is crowded, in that its weakest molecule gains 0.3 eV less than a lone one in r²SCAN+rVV10. Any one molecule's loss can relieve that, so a fast loss may only thin the layer."]}}}, "SnO₂": {"form": "a layer of SiC₃H₉ from SiMe₃(NMe₂), held by Si–O bonds, in place of some of the face's H (SiMe₃(NMe₂) + H* → SiC₃H₉* + C₂H₇N)", "molecules_in_the_cell": 3, "molecules_per_nm2": 2.3, "height_Å": 3.5, "bonds_to_the_face": {"Si–O": {"for_each_molecule": 1.0, "mean_Å": 1.66}}, "share_of_the_face_hidden_from_above": 0.76, "widest_opening_from_above_Å": 1.6, "widest_opening_with_one_missing_Å": 6.4, "face's_protons_left_in_the_cell": {"O–H": 9}, "energy_of_adding_the_first_eV": {"r²SCAN+rVV10": -0.8, "rev-vdW-DF2": -0.68, "optB88-vdW": -0.83, "HSE06-D3(BJ)": -0.89, "ωB97M-V": -0.83, "spread": "0.21 eV (26%)"}, "loss_by_heat": {"equation": "C₃H₉OSi* + H* → C₃H₁₀OSi", "reaction_energy_with_the_by_product_in_the_gas_eV": {"r²SCAN+rVV10": 2.5, "rev-vdW-DF2": 2.2, "optB88-vdW": 2.47, "HSE06-D3(BJ)": 2.55, "ωB97M-V": 2.59, "spread": "0.39 eV (16%)"}, "vibrations": "calculated", "log10_rate_per_molecule_per_second": {"r²SCAN+rVV10": [-9.8, -4.3, -0.6], "rev-vdW-DF2": [-6.3, -1.5, 1.8], "optB88-vdW": [-9.4, -4.0, -0.4], "HSE06-D3(BJ)": [-10.4, -4.8, -1.0], "ωB97M-V": [-10.9, -5.2, -1.4], "spread": [4.6, 3.7, 3.2]}, "notes_on_the_results": {"doubts": ["Its energy rises all the way to its products, with no transition state."]}}, "notes_on_the_results": {"doubts": ["By r²SCAN+rVV10 this form wouldn't be taken up in 100 s at 100 Pa and then stay for a second, between 100 and 300 °C, so the layer may not form."]}}}, "precursor_on_a_layer_with_one_molecule_missing": {"W(110)": {"note": "These take the layer as given, though r²SCAN+rVV10 doesn't show it to stay at 150 or 250 or 350 °C.", "not_searched": ["No further reaction was searched, since in the learned potential the precursor reacts freely with the face itself."], "whole_molecule": {"held_by": "bonding of its Hf to the face's W and bonding of its N to the face's W", "shortest_distances_Å": {"its Hf to the face's W": 2.97}, "height_of_its_Hf_above_the_undisturbed_layer's_highest_heavy_atom_Å": -2.2, "bader_charge_of_the_bound_molecule_e": -0.47, "binding_energy_eV": {"r²SCAN+rVV10": -2.35, "rev-vdW-DF2": -1.78, "optB88-vdW": -1.86, "spread": "0.57 eV (24%)"}, "vibrations": "estimated", "desorption": {"log10_prefactor_per_second_at_250_C": 25.2, "log10_rate_constant_per_second": {"r²SCAN+rVV10": [-2.1, 3.1, 6.6], "rev-vdW-DF2": [4.7, 8.7, 11.3], "optB88-vdW": [3.8, 7.9, 10.7], "spread": [6.8, 5.6, 4.7]}}}, "fastest_reaction_by_r²SCAN+rVV10_at_250_C": {"equation": "Hf(NMe₂)₄ → C₈H₂₃HfN₄* + H*, by C–H scission", "doubts": ["Some of these results are doubtful; see the notes after them."], "sort": "scission of one of its C–H bonds", "lengths_at_its_top_Å": {"C–H, parting": 1.37}, "vibrations": "estimated", "log10_prefactor_per_second_at_250_C": 13.7, "notes_on_the_results": {"doubts": ["Its saddle wasn't followed down to the reactants and the products."]}}}}, "comparison": {"about": "These are calculated steps on ideal slabs, and no forecast of whether or where a film grows, even where the methods agree. A rule that we built on such steps called 22 of 50 published cases of selective deposition rightly (44%), where always saying “no selectivity” gets 25. What follows comes from the same states as the rates above. The precursor's uptake is how often an empty site gains it for at least a second. Where the bound molecule stays that long, every collision is assumed to count, less any that a calculated saddle before that state turns back. Otherwise it's the collisions times the chance of its likeliest reaction that leaves its central atom there. It has a range where a product can fall back or carry that atom off, or where the whole molecule, if it ignored its neighbours, would fill most sites but leaves within a second, as the further step that uses that state up takes a second or no time. Where r²SCAN+rVV10 has a by-product leave within that second, its calculated exit is the further step, and gives no range. By our own criterion the inhibitor stays where a lone molecule takes the layer's form within 100 s at 100 Pa, and then can't return to the gas within a second. A form that loses an H to a metal, or an acidic one to a bare metallic nitride's N or a metal's adsorbed O (whose hop to the metal is assumed), stays instead unless it's over 0.2 eV uphill in free energy, with that H adsorbed or gone as H₂ at 0.1 Pa, and always where we lack the H's energy. The layer is then taken to be complete, unless heat removes one of its molecules, or takes one over the top of a scission on a metal (other than a β hydrogen's), within a second, which may only thin it, and the precursor then has no rate. Nor has it where a form that wouldn't last crosses such a top, or loses one of two fragments other than H, sooner than it returns to the gas. Otherwise, where no form stays the surface is taken to be clean, though a few molecules may still break there, and where only another form does, whose layer wasn't calculated, the precursor has no rate. A layer is full by our own cut-off on what a further molecule gains, and a missing molecule's site is as it was before the inhibitor came. Further bonds, cross-links and reactions of a molecule's leftover ligands are left out, and only a few sorts of loss were searched. A form that has given off a by-product is assumed not to return, though on a hydroxylated oxide it might, by taking a neighbouring OH's proton.", "the_inhibitor's_fate": {"W(110)": {"note": "These leave out a possible way of decomposing, which wasn't searched.", "r²SCAN+rVV10": ["thins or decomposes", "thins or decomposes", "thins or decomposes"], "rev-vdW-DF2": ["thins or decomposes", "thins or decomposes", "thins or decomposes"], "optB88-vdW": ["thins or decomposes", "thins or decomposes", "thins or decomposes"]}, "SnO₂": {"r²SCAN+rVV10": ["reacts too slowly to stay", "reacts too slowly to stay", "reacts too slowly to stay"], "rev-vdW-DF2": ["reacts too slowly to stay", "reacts too slowly to stay", "reacts too slowly to stay"], "optB88-vdW": ["stays", "stays", "stays"], "HSE06-D3(BJ)": ["reacts too slowly to stay", "stays", "stays"]}}, "log10_of_the_precursor's_uptake_on_W(110)_over_that_on_SnO₂": {"without the inhibitor": {"r²SCAN+rVV10": [0.0, 0.0, 0.0], "rev-vdW-DF2": [0.0, 0.0, 0.0], "optB88-vdW": [0.0, 0.0, 0.0], "spread": [0.0, 0.0, 0.0]}}, "at_250_C": {"the inhibitor": "By r²SCAN+rVV10, on W(110) the inhibitor thins or decomposes, and on SnO₂ it reacts too slowly to stay. On W(110) heat breaks up a better-held molecule of the layer in very roughly 10^-11 s (C₅H₁₄NSi* → CH₂* + C₄H₁₂NSi*, -0.3 eV), though its fragments may rejoin. What that leaves can differ from the calculated gap. On W(110) H₂O removes a better-held molecule of the layer in about 10^1 s (C₅H₁₄NSi* + H₂O → SiMe₃(NMe₂) + OH*, +0.4 eV), which may only thin it, as it's crowded. What that leaves can differ from the calculated gap. On SnO₂ the inhibitor would react in about 10^2.2 s, so a longer dose or a slightly lower barrier would leave some of it. By optB88-vdW and HSE06-D3(BJ), on SnO₂ it stays.", "without the inhibitor": "By r²SCAN+rVV10, on W(110) the precursor binds by 4.0 eV and stays, and is assumed to be taken up at every collision, which is an upper limit, as any barrier on its way in is left out. On SnO₂ the precursor is taken up by reacting (O–H* + Hf(NMe₂)₄ → O–Hf(NMe₂)₃* + HNMe₂), at about 10^4 s⁻¹. On SnO₂ DFT didn't search for a barrier on the way to that path's start, so the rate may be too high. Its calculated uptake is within tenfold on the two by all 3 methods. It's over 1 s⁻¹ on both by all 3 methods."}}, "run_times": {"about": "Measured hours of all the calculations that this pair draws on, most of which other records share. A card is a GPU.", "programs": ["dft", "dft", "PET-MAD-S 1.6.0", "simple-dftd3 1.7"], "r²SCAN+rVV10": {"core_hours": 2079.67}, "rev-vdW-DF2": {"core_hours": 188.17}, "optB88-vdW": {"core_hours": 161.27}, "HSE06-D3(BJ)": {"core_hours": 180.08, "card_hours": 0.01}, "ωB97M-V": {"core_hours": 75.17, "card_hours": 0.01}, "searches, and other runs": {"core_hours": 818.08, "card_hours": 0.26}}}